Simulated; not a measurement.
{"formula": "FeRh5Ir2", "space_group": "I4/mmm", "property": "magnetic ground state among collinear orders", "method": {"name": "r²SCAN", "program": "dft", "known_error": "On metals of V to Ni other than oxides and halides in our tests, it told rightly whether a magnet has a net moment or is an antiferromagnet in 82 of 96, made strong magnets' net moments 14% too large on average, and gave moments to 13 of 22 that have no magnetic order. Its competing phases and elements may have used any of our builds. Put on one zero, their energies agreed within 0.13 meV per atom in nine of ten, but about one magnetic run in fifty ended in another state."}, "notes": ["The moments are spins alone, and a site's is that within a sphere whose radius is about 0.4 of its atom's shortest bond.", "A label such as Rh2 counts that element's sites, in the structure's order.", "The values with spin–orbit coupling rest on a further run, with no atom moved and the spins started along c. All the others leave it out.", "r²SCAN puts the magnetic metals Cr, Fe and Co too low in energy beside many of their compounds, so one that has been made can seem unstable, most of all where that element is among its competing phases.", "Plain r²SCAN's moments in the antiferromagnetic metals that we tested were about right where the measured ones are large, but 1 to 2 μB too high where those are about 2 μB or less. Plain r²SCAN also gives moments, small or large, to many metals that have no magnetic order."], "caution": "Some of these results are doubtful; see the notes after them.", "structure": {"cell": {"a": 3.798, "c": 15.24}, "sites": [["Fe", "2a", 0, 0, 0], ["Rh", "2b", 0, 0, 0.5], ["Rh", "8g", 0, 0.5, 0.1253], ["Ir", "4e", 0, 0, 0.2508]], "relaxed_in": "r²SCAN", "starting_structure": "a calculated one from the Alexandria database"}, "values": {"magnetic_order": "antiferromagnetic", "kind_of_order_is_decided_in_this_method": false, "net_moment_μB_per_formula_unit": 0.0, "site_moments_μB": {"Fe": [3.39, -3.39], "Rh2": [0.04, -0.04]}, "with_spin_orbit": {"sizes_of_spin_moments_μB": {"Fe": 3.39}}, "without_it_on_the_same_k_points": {"sizes_of_spin_moments_μB": {"Fe": 3.39}}, "list_of_orders": [{"order": "the ground state's order (spins opposed in half of the Fe–Fe pairs at 3.80 Å and half at 8.07 Å)", "energy_meV_per_magnetic_atom": -2.2}, {"order": "parallel spins", "energy_meV_per_magnetic_atom": 0}, {"order": "spins opposed in 1/4 of the Fe–Fe pairs at 3.80 Å and 3/4 at 8.07 Å", "energy_meV_per_magnetic_atom": 3.6}, {"order": "spins opposed in none of the Fe–Fe pairs at 3.80 Å and all at 8.07 Å", "energy_meV_per_magnetic_atom": 25}, {"order": "spins opposed in all of the Fe–Fe pairs at 3.80 Å and half at 8.07 Å", "energy_meV_per_magnetic_atom": 110}]}, "ground_state": {"method": "r²SCAN", "program": "dft", "energy_above_hull_meV_per_atom": 30}, "notes_on_the_results": {"notes": ["By their coarse meshes of k-points, the list's energies can be several meV off.", "The magnetic order is undecided, since the lowest states are too close to rank with confidence. One of them has a net moment of 3.9 μB per formula unit, and the values are for another. Spins are opposed in half of the Fe–Fe pairs at 3.80 Å and in all at 5.37 Å. The spins form alternating (101) layers, 3.7 Å apart.", "This is the lowest state found from seven collinear starts. The list's distances and energies, per Fe, are from rougher runs with fewer k-points, on the structure relaxed from parallel spins. With the two compared states relaxed and with the full k-points, this state lies 2.8 meV per Fe below parallel spins. The list leaves out the state without moments, which lies at +1444.", "By our own fit to the orders' energies, the couplings compete. So a non-collinear order, which this search leaves out, may be lower."]}}